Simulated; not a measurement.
{"formula": "TlAgSnF6", "space_group": "P312", "property": "refractive index and optical absorption", "method": {"name": "r²SCAN by independent particles, moved to HSE06's gap, without excitons, local fields, phonons or spin–orbit coupling", "program": "dft", "known_error": "In our tests on 54 crystals with direct gaps over 1.2 eV, it missed the refractive index measured below the gap by 3% on average, while Abbe numbers were about a quarter too high, and absorption near the edge was often only half the measured."}, "notes": ["If p, d or f levels of Tl form a band edge, spin–orbit coupling mixes them, which can brighten a weak or forbidden transition, though not one that parity forbids, and can shrink the spread between polarisations.", "The onsets rest on HSE06's gap, which is too narrow in such halides, and leave out excitons, which lower a real edge and so take back part of that error. In our tests on five, that gap lay from 1.5 eV under the measured edge of absorption to 0.3 above it.", "In our tests on five halides of Tl or Pb, HSE06's gap with the coupling was 0.4 to 1.0 eV narrower than the measured one.", "The remaining notes are on the crystal's structure and ground state.", "r²SCAN puts Cu's and Ag's filled d levels too high, so such a compound's gap is typically 1 to 2 eV too narrow, and can close.", "With spin–orbit coupling a gap in r²SCAN is usually too narrow, so it needn't be nearer the real one than the gap without."], "caution": "Some of these results are doubtful; see the notes after them.", "structure": {"cell": {"a": 6.058, "c": 5.433}, "sites": [["Tl", "1a", 0, 0, 0], ["Ag", "1d", "1/3", "2/3", 0.5], ["Sn", "1f", "2/3", "1/3", 0.5], ["F", "6l", 0.4016, 0.0587, 0.7053]], "relaxed_in": "r²SCAN", "starting_structure": "a calculated one from the Alexandria database"}, "values": {"refractive_index_at_long_wavelengths": 1.54, "electronic_permittivity": 2.37, "refractive_index_at_589_nm": 1.56, "refractive_index_at_589_nm_by_polarisation": {"across c": 1.56, "along c": 1.55}, "birefringence_at_long_wavelengths": 0.008, "birefringence_at_589_nm": 0.008, "abbe_number": 45, "onset_of_direct_absorption_at_1_per_μm_eV": 5.27, "onset_above_band_gap_eV": 0.63, "onset_of_direct_absorption_at_10_per_μm_eV": 6.5, "direct_absorption_at_589_nm_per_μm": 0, "efficiency_of_an_ideal_solar_cell_0.5_μm_thick_by_direct_absorption_percent": 0.0}, "ground_state": {"method": "r²SCAN", "program": "dft", "energy_above_hull_meV_per_atom": 22, "magnetic_order": "none"}, "notes_on_the_results": {"notes": ["Every transition is moved up by 1.50 eV, which makes the least direct gap 4.76 eV, as in HSE06. The band gap in HSE06 is 4.64 eV, and without phonons nothing is absorbed between the two.", "The transition across r²SCAN's least direct gap, at A, is weak: its Kane energy 2|p|²/m is 0.01 eV, as a mean over polarisations (0.02 across c and 0.00 along c). That is summed over the 2 transitions within about 0.03 eV of the lowest. The first transition at that point whose mean Kane energy is 1 eV or more lies 1.13 eV higher.", "Direct absorption that is under 1 per μm, but can still matter in a thick piece, begins at the least direct gap of 4.76 eV.", "Some polarisation reaches 1 per μm at 5.14 eV, and at 5.30 eV all of them do, a spread of 0.15 eV. By axis, it is first reached at 5.30 eV across c and 5.14 eV along c.", "Up to 12 eV, the mean ε₂, smoothed by 0.1 eV, has 5 peaks, of which the lowest in energy and the most prominent are 0.36 at 5.5 eV, 2.5 at 6.7 eV, 2.5 at 8.7 eV and 2.5 at 9.6 eV.", "Spin–orbit coupling, which is left out, narrows the least direct gap by 0.17 eV, and may move the onsets by as much."]}, "run_times": {"this_property": ["HSE06 single point with band energies (9 atoms, 36 k-points, bands at 4 k-points): 17 s on 16 vCPUs (AMD EPYC).", "r²SCAN single point with independent-particle optics (9 atoms, 5×5×5 k-mesh, 79 bands, k·p interpolation between the k-points): 45 s on 4 vCPUs (Intel Xeon).", "r²SCAN single point with independent-particle optics (9 atoms, 5×5×5 k-mesh, 1 k-point for the optics, 17 empty bands): 13 s on 4 vCPUs (AMD EPYC).", "Together these used 8.4 vCPU-minutes."]}}